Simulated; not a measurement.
{"formula": "Y8Ni2S", "space_group": "C2/m", "property": "magnetic moments under pressure", "method": {"name": "r²SCAN, from cells of slightly less and more volume with the shape and atoms relaxed, at 0 K", "program": "dft", "known_error": "In our tests of r²SCAN on three strongly magnetic metals, the net moment's fall with pressure was within 12% of the measured one in two of them, but three times too small in YFe₂, and in 29 crystals whose d ln m/d ln V was 1 or more, another meta-GGA found no magnetic order in half, and typically differed by a factor of two in the rest."}, "notes": ["The remaining notes are on the crystal's structure and ground state.", "r²SCAN can give a metal moments that are too large, or that the real one lacks, and can choose the wrong order."], "caution": "The crystal's structure or ground state is in some doubt; see the notes after the results.", "values": {"log_moment_slope_with_log_volume": 0.23, "hydrostatic_bulk_modulus_GPa": 51.1}, "structure": {"cell": {"a": 18.087, "b": 3.693, "c": 8.94, "beta": 95.87}, "sites": [["Y", "4i", 0.0971, 0, 0.5594], ["Y", "4i", 0.1543, 0, 0.9725], ["Y", "4i", 0.2812, 0, 0.6792], ["Y", "4i", 0.4838, 0, 0.7795], ["Ni", "4i", 0.3264, 0, 0.2488], ["S", "2a", 0, 0, 0]], "relaxed_in": "r²SCAN", "starting_structure": "a calculated one from the Alexandria database"}, "ground_state": {"method": "r²SCAN", "program": "dft", "energy_above_hull_meV_per_atom": 38, "magnetic_order": "antiferromagnetic", "kind_of_order_is_decided_in_this_method": false}, "notes_on_the_results": {"notes": ["With 2% less and more volume (steps of 0.02 in ln V), and the shape and atoms relaxed, in the same magnetic order, the pressure changes by +1.06 and −0.99 GPa, which is a bulk modulus of 51.1 GPa. Each 1% of volume changes a by 0.37%, b by 0.23% and c by 0.39%, and the angles too.", "The integral of the spin density's size, which is 0.33 μB per atom, changes by −0.53% when squeezed and by +0.38% when stretched, so d ln m/d ln V is 0.23.", "The remaining notes are on the crystal's structure and ground state.", "The magnetic order is undecided, since the lowest states are too close to rank with confidence.", "Against the structure on which the magnetic orders were first compared, the lowest one's relaxation shifts atoms by up to 0.06 Å."]}, "run_times": {"this_property": ["r²SCAN relaxation in a fixed cell, 9 runs (11 atoms, 320 k-points, spin-polarised): from 1.7 min (1 step) to 4.7 min (4 steps) on 16 vCPUs (AMD EPYC), summing to 27 min."]}}